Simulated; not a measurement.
{"formula": "AgMo6Te6", "space_group": "C2/m", "property": "core-level shift in X-ray photoemission", "of": {"line": "Mo 3d", "reference": "molybdenum, in space group 229"}, "method": {"name": "r²SCAN without spin–orbit coupling, with a core electron lifted to the Fermi level on one atom in a supercell of 39 atoms, and the valence electrons relaxed (ΔSCF). Our own script subtracts the reference crystal's result", "program": "VASP 6.6.1", "known_error": "In our tests on 43 lines of metals it missed the measured shifts by 0.3 eV on average, and Pd's and Pt's in intermetallics were about 0.6 too high."}, "notes": ["The sites of Mo are numbered as the structure lists them, and a value without a site is the mean over its atoms.", "A positive shift is a higher binding energy than the reference's. The initial-state part is from the level's depth in the ground state, and the screening part is positive where the hole is screened less well than in the reference. Satellites, vibrations and surfaces are left out.", "The level's depth is from the crystal's own cell, and the screening part from two runs of the supercell with the same settings, with the hole and without. There the hole's atom is a species of its own, and the others may have softer PAW files.", "The reference was calculated at its measured structure."], "values": {"binding_energy_from_the_fermi_level_eV": 227.38, "binding_energy_shift_eV": -0.52, "initial_state_part_eV": -0.52, "screening_part_eV": 0.0, "binding_energy_from_the_fermi_level_by_site_eV": {"Mo1": 227.38, "Mo2": 227.35, "Mo3": 227.41}, "binding_energy_shift_by_site_eV": {"Mo1": -0.53, "Mo2": -0.55, "Mo3": -0.49}, "initial_state_part_by_site_eV": {"Mo1": -0.53, "Mo2": -0.55, "Mo3": -0.48}, "screening_part_by_site_eV": {"Mo1": 0.0, "Mo2": 0.0, "Mo3": 0.0}, "counted_from": "the Fermi level", "reference_counted_from": "the Fermi level"}, "structure": {"cell": {"a": 17.676, "b": 4.57, "c": 9.269, "beta": 119.44}, "sites": [["Ag", "2a", 0, 0, 0], ["Mo", "4i", 0.1532, 0, 0.3784], ["Mo", "4i", 0.2841, 0, 0.6861], ["Mo", "4i", 0.3143, 0, 0.4341], ["Te", "4i", 0.1148, 0, 0.6389], ["Te", "4i", 0.1822, 0, 0.1006], ["Te", "4i", 0.46, 0, 0.7498]], "relaxed_in": "r²SCAN+rVV10", "starting_structure": "a measured one from the Crystallography Open Database"}, "ground_state": {"method": "r²SCAN+rVV10", "program": "our DFT code", "energy_above_hull_meV_per_atom": 0, "magnetic_order": "none"}, "run_times": {"this_property": ["VASP, r²SCAN ground state with its core levels, 2 runs: 26 s (1 atom, 24×24×24 k-mesh) and 5.2 min (13 atoms, 288 k-points) on 16 vCPUs (AMD EPYC).", "VASP, r²SCAN ΔSCF core-level binding energy from a ground state and a core-hole run, 4 runs: from 4.3 min (27 atoms, 4×4×4 k-mesh) to 11 min (39 atoms, 24 k-points) on 16 vCPUs (AMD EPYC), summing to 32 min.", "Together these used 9.9 vCPU-hours.", "Its runs, timed or not, include those on its reference."]}}